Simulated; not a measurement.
{"formula": "MnSbS2Br", "space_group": "C2/m", "property": "dielectric response", "method": {"name": "r²SCAN+rVV10 finite displacements for the vibrations and the Born charges, by forces and Berry phases, and PBEsol+U (U = 3.9 eV on Mn) perturbation theory for the electronic permittivity, at 0 K, in its magnetic order and averaged over that order's domains", "program": "dft", "known_error": "In our tests on magnetic insulators, nearly all with a U, PBEsol's electronic permittivity on its own structures was typically 17% above the measured one (17 crystals, whose mean errors ran from 5 to 40%), and in CrN, where it stood in as it does here, both permittivities were about 35% above those of one measured film, but no tested crystal was made of layers or chains."}, "notes": ["The indices and the reflectance, at normal incidence, hold well below the gap and above the vibrations, and the polarisability is by Clausius and Mossotti's relation. A single permittivity is a mean over directions, and the single index and the reflectance follow from the mean electronic permittivity. The principal indices are listed lowest first, and the birefringence is their spread.", "Tensors have x along a and y in the plane of a and b, and a Born tensor is that of the atom at its site's listed position, with a row for each direction of the field. An element's sites are numbered in the structure's order.", "The listed frequencies are harmonic, at Γ and transverse, with each degenerate set given once. Stability away from Γ wasn't calculated.", "The values leave out spin–orbit coupling.", "The remaining notes are on the crystal's structure and ground state.", "Without a U, the gap in r²SCAN+rVV10 of a compound with moments on an open d shell can be several times too narrow.", "r²SCAN+rVV10 can choose the wrong magnetic order, or give one to a crystal that really has none."], "caution": "Some of these results are doubtful; see the notes after them.", "values": {"static_permittivity": 30.1, "electronic_permittivity": 8.72, "ionic_permittivity": 21.4, "refractive_index": 2.95, "principal_refractive_indices": [2.679, 2.955, 3.203], "birefringence": 0.524, "reflectance_below_the_gap": 0.244, "electronic_polarisability_Å3_per_formula_unit": 19.6, "static_permittivity_tensor": [[23.7, 0, 6.4], [0, 48.1, 0], [6.4, 0, 18.6]], "electronic_permittivity_tensor": [[8.23, 0, 0.73], [0, 10.3, 0], [0.73, 0, 7.68]], "born_charges_e": [{"site": "Mn1", "mean": 2.72, "tensor": [[3.91, 0, -0.95], [0, 2.83, 0], [-0.42, 0, 1.41]]}, {"site": "Mn2", "mean": 2.85, "tensor": [[2.6, 0, 0.87], [0, 2.72, 0], [0.1, 0, 3.24]]}, {"site": "Sb", "mean": 4.13, "tensor": [[3.2, 0, 0.58], [0, 5.96, 0], [0.53, 0, 3.25]]}, {"site": "S1", "mean": -2.55, "tensor": [[-2.06, 0, -0.19], [0, -3.83, 0], [-0.57, 0, -1.77]]}, {"site": "S2", "mean": -2.6, "tensor": [[-2.76, 0, -0.56], [0, -3.08, 0], [-0.21, 0, -1.95]]}, {"site": "Br", "mean": -1.77, "tensor": [[-1.63, 0, 0.21], [0, -1.83, 0], [0.41, 0, -1.85]]}], "infrared_active_frequencies_cm-1": [53, 60, 73, 89, 103, 128, 145, 145, 158, 182, 206, 230, 269, 291, 325], "permittivity_that_each_adds": [4.38, 1.39, 2.26, 1.24, 0.16, 0.61, 6.79, 3.18, 0.0, 0.42, 0.06, 0.21, 0.25, 0.39, 0.08], "other_optical_frequencies_cm-1": [43, 74, 90, 102, 110, 148, 191, 197, 225, 274, 293, 311], "highest_polar_longitudinal_frequency_cm-1": 335}, "structure": {"cell": {"a": 12.559, "b": 3.84, "c": 9.47, "beta": 91.63}, "sites": [["Mn", "2a", 0, 0, 0], ["Mn", "2c", 0, 0, 0.5], ["Sb", "4i", 0.2908, 0, 0.1921], ["S", "4i", 0.0728, 0, 0.7571], ["S", "4i", 0.361, 0, 0.9489], ["Br", "4i", 0.3655, 0, 0.5672]], "relaxed_in": "r²SCAN+rVV10", "starting_structure": "a measured one from the Crystallography Open Database"}, "ground_state": {"method": "r²SCAN+rVV10", "program": "dft", "energy_above_hull_meV_per_atom": 0, "magnetic_order": "antiferromagnetic"}, "notes_on_the_results": {"notes": ["Those differ slightly, which adds to the error of any difference between the runs, and can by itself fail a check.", "Perturbation theory here doesn't take r²SCAN with spin, so the electronic permittivity is PBEsol+U's, on the same structure. HSE06 gave no electronic permittivity. The response to a field didn't converge with the k-points of our usual mesh, and no finer one was run. So PBEsol stood in for HSE06, with a U of 3.9 eV on Mn. In our tests PBEsol+U's value was 8 to 34% above HSE06's in seven magnets, and 81% in one with a narrow gap, so it doesn't compare well with another crystal's in HSE06.", "Light that passes straight through the layers has indices of 2.753 and 3.203, which differ by 0.450.", "For a field straight across the layers the static permittivity is 24.0. Of the 21.4 that the ions add to the mean permittivity, 6.79 comes from the vibration at 145 cm⁻¹ (kinetic energy 58% S and 37% Mn), 4.38 from that at 53 cm⁻¹ (42% Br, 36% Sb and 22% Mn) and 3.18 from that at 145 cm⁻¹ (53% Mn and 46% S). The polar vibrations' mean frequency, weighted by what each adds and taken over inverse squares, is 83 cm⁻¹.", "The lowest optical vibration's kinetic energy is 95% Sb, and the highest one's 85% S and 13% Sb.", "The structure's symmetry forbids piezoelectricity.", "For comparison, the crystal was relaxed again and calculated wholly in PBEsol, with a U of 3.9 eV on Mn, without dispersion forces. Its volume there is 0.7% smaller. Its gap on the k-mesh is then 1.57 eV. That gives a mean electronic permittivity of 8.86 and a static one of 30.9, with the lowest vibration at 44 cm⁻¹. That relaxation, and any run in PBEsol with phonons or Berry phases, count in this record's times, but not in its values.", "A separate calculation in HSE06, on the structure that is given, and free to go on to a finer k-mesh, gave a mean electronic permittivity of 7.47."]}, "run_times": {"this_property": ["r²SCAN+rVV10 finite-difference Γ-point phonons with their ground state (20 atoms, 48 k-points, spin-polarised): 6.1 min on 16 vCPUs (AMD EPYC).", "r²SCAN+rVV10 single point with Berry-phase polarisation, 31 runs (20 atoms, 60 k-points, spin-polarised): 16 to 81 s each on 16 vCPUs, summing to 18 min.", "HSE06 single point (20 atoms, 12 k-points, spin-polarised): 20 s on 16 vCPUs (AMD EPYC).", "HSE06 DFPT permittivity and Born charges with their ground state (20 atoms, 12 k-points, spin-polarised): 34 min on 32 vCPUs (Intel Xeon).", "PBEsol+U single point (20 atoms, 24 k-points, spin-polarised): 16 s on 4 vCPUs (AMD EPYC).", "PBEsol+U single point (20 atoms, 80 k-points, spin-polarised): 13 s on 16 vCPUs (AMD EPYC).", "PBEsol+U single point with band energies, 6 runs (20 atoms, 80 k-points, spin-polarised): from 16 s (bands at 15 k-points) to 47 s (bands at 109 k-points) on 16 vCPUs (AMD EPYC), summing to 2.8 min.", "PBEsol+U DFPT permittivity and Born charges with their ground state (20 atoms, 12 k-points, spin-polarised): 94 s on 16 vCPUs (AMD EPYC).", "PBEsol+U DFPT permittivity and Born charges with their ground state (20 atoms, 48 k-points, further k-points of its own for the field's response, spin-polarised): 77 s on 16 vCPUs (AMD EPYC).", "PBEsol+U relaxation, 2 runs (20 atoms, spin-polarised): 18 s (24 k-points, 8 steps) and 21 s (80 k-points, 2 steps) on 16 vCPUs (AMD EPYC).", "PBEsol+U DFPT Γ-point phonons, permittivity and Born charges with their ground state (20 atoms, 48 k-points, further k-points of its own for the field's response, spin-polarised): 4.8 min on 16 vCPUs (Intel Xeon).", "Together these used 28 vCPU-hours."]}}